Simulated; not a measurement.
{"material": "amorphous SiO₂/largely crystalline HfO₂ with an oxide layer of 50% Ga and 50% Po", "family": "dipole layers between amorphous silica and largely crystalline hafnia", "design": {"dopant": "Ga", "codopant": "Po", "share": 50}, "added_cations_1e14_per_cm2": {"Ga": 3.63, "Po": 3.63}, "method": "Learned potentials made this structure. NEP89 quenched the two films, and PET-MAD relaxed them, and then, with every mass set to 25 u, melted the middle of the stack at 5000 K, held it at 3200 K for 4.5 ps, cooled it to 1400 K in 9 ps and then to 100 K, and relaxed it. r²SCAN at 500 eV (PAW, Γ point, dipole correction) then relaxed it for up to 12 steps, towards 0.12 eV/Å. Atoms tagged 0 stayed where the potentials put them, and those tagged 2 moved as one body. The undoped stacks' and crystalline oxides' values were calculated beforehand in the DFT code, with the same PAW files. A threshold shift is the vacuum step of a blank, which is the same stack with a layer of HfO₂, less this stack's.", "check_against_measurements": "This method missed its check: for six elements, differences between mean shifts were 0.32 V off, where 0.25 was allowed and predicting no change gives 0.44. That supports a large change's direction, and not its size. The other quantities are unchecked. No measured shift was compared for Ga. No measured shift was compared for Po.", "limits": "There is no silicon channel, gate metal or fixed charge, and the layer was put at the interface by hand. The potentials have no explicit long-range electrostatics. PET-MAD's energies favour large dipoles more than r²SCAN's do, so it probably exaggerates differences between layers. The slab's free faces can set its gap. The melt's height is fixed by an assumed volume for each oxide, which the added thickness mostly repeats.", "note": "This is one small glass. Its step scatters from glass to glass by 0.6 to 1.2 V, depending on the layer, so only the mean of many is a prediction. A state's shares are as the DFT code divides it among the atoms, and another division would give other shares.", "zero_of_the_shifts": "The blank only adds HfO₂ to HfO₂, which should shift nothing, yet its vacuum step lies 0.26 ± 0.05 V from that of the stack with no layer, for an unknown cause. So the zero of these shifts is unsure by about that much, and those from the blank were mostly more negative than the measured ones.", "threshold_shift_of_all_cells_V": {"mean": -0.516, "standard_error": 0.066, "cells": 127, "mean_from_the_stack_with_no_layer": -0.252}, "r2SCAN": {"vacuum_step_hafnia_less_silica_eV": -0.958, "slab_gap_eV": 3.106, "highest_filled_state_shares": {"O": 0.95, "Si": 0.0, "Hf": 0.05, "Po": 0.0, "Ga": 0.0}, "lowest_empty_state_shares": {"O": 0.45, "Si": 0.01, "Hf": 0.04, "Po": 0.5, "Ga": 0.01}, "threshold_shift_V": -0.664, "largest_force_left_eV_per_angstrom": 0.107, "dopants": {"Ga": {"effective_coordination_number": 3.93, "oxygen_bond_angstrom": 1.839, "share_of_its_oxygens_on_Si": 0.4, "share_of_its_oxygens_on_Hf": 0.47}, "Po": {"effective_coordination_number": 3.83, "oxygen_bond_angstrom": 2.095, "share_of_its_oxygens_on_Si": 0.27, "share_of_its_oxygens_on_Hf": 0.6}}, "Si_O_Si_bridges": 42, "oxygens_on_one_Si": 12, "O_O_bonds": 0}, "structure_from_the_learned_potentials": {"cell_angstrom": [10.5, 10.5, 29.0], "elements": "O Si O Si O O O Si Si Si Si O O O O O O O Si O O O O O O O O Si Si O O O Si Si Si Si O O O O O Si O Si Si O O Si O O O Si Si Si O O Si O O O O O O O O O O Si Si O O Si O O O O Hf O Hf O Hf O O O O O O O Hf O O O O Hf O Hf Hf Hf Hf Hf O O O O O O O O Hf Hf O O O O O O O O Hf Hf O O Hf O Hf O O Hf O Hf O Hf O O Hf O Hf O Hf Hf O Hf O O Po Po O O O O O Ga Po O O Ga O O O O Po O O O Ga Ga", "tags": "1110001101110111100011001101110100101100111100011110000000010000010000011221121111111212211212212211222212111121112221121222222221121121221211221111111111111111111111", "positions_angstrom": [[7.08, 4.813, 13.374], [2.364, 0.499, 14.962], [6.265, 2.687, 9.612], [8.991, 2.382, 6.397], [5.299, 9.043, 7.296], [9.316, 6.219, 5.311], [0.826, 2.188, 12.526], [7.73, 0.956, 11.76], [4.609, 7.704, 7.879], [0.463, 4.906, 10.472], [5.299, 2.433, 10.911], [1.88, 8.47, 11.921], [9.418, 9.768, 7.658], [10.34, 10.348, 12.091], [6.964, 5.585, 9.737], [2.473, 4.157, 16.081], [4.278, 5.143, 9.657], [3.86, 3.095, 8.184], [1.38, 1.75, 6.756], [6.755, 5.609, 5.303], [8.117, 3.129, 16.009], [4.935, 7.566, 9.483], [10.026, 8.776, 5.31], [5.055, 3.831, 6.044], [5.184, 3.689, 11.896], [8.294, 1.126, 10.241], [8.08, 2.36, 7.751], [5.487, 6.143, 10.102], [9.919, 2.963, 12.502], [7.227, 8.263, 14.232], [10.437, 7.407, 7.508], [8.573, 2.031, 12.642], [5.292, 5.45, 5.977], [2.692, 6.386, 6.328], [2.815, 1.116, 9.509], [8.342, 5.941, 8.936], [5.453, 6.238, 11.733], [9.802, 5.641, 9.585], [0.071, 2.704, 6.669], [8.96, 0.892, 5.692], [1.774, 4.312, 9.652], [1.209, 0.66, 12.135], [1.046, 5.856, 11.66], [8.523, 9.03, 13.515], [9.948, 10.167, 6.16], [8.339, 5.241, 7.496], [8.464, 3.611, 5.478], [7.37, 1.646, 9.005], [7.72, 10.025, 12.493], [9.382, 7.904, 12.766], [3.79, 2.07, 10.461], [4.161, 2.634, 6.662], [5.199, 0.071, 7.811], [8.218, 5.172, 5.877], [0.951, 0.298, 6.158], [2.693, 2.35, 5.99], [10.4, 7.28, 5.878], [2.547, 5.174, 7.421], [3.906, 0.121, 8.789], [10.436, 8.609, 9.811], [8.208, 7.57, 8.777], [5.4, 6.366, 7.344], [3.919, 6.022, 5.294], [6.625, 0.3, 8.518], [1.715, 1.569, 8.319], [1.911, 0.485, 10.676], [4.995, 1.237, 6.685], [9.597, 8.398, 8.508], [3.162, 4.442, 8.749], [3.12, 7.67, 7.222], [1.366, 6.71, 5.476], [5.615, 4.958, 12.794], [5.686, 4.445, 18.061], [1.962, 9.751, 23.702], [1.963, 6.254, 23.706], [7.705, 8.028, 17.242], [4.403, 4.564, 19.647], [1.96, 2.751, 23.703], [6.689, 9.691, 18.03], [0.453, 5.927, 19.875], [4.309, 0.898, 19.611], [1.078, 6.822, 16.706], [3.125, 6.257, 19.85], [1.968, 6.73, 14.41], [6.11, 1.275, 11.747], [4.367, 4.504, 21.693], [3.848, 8.236, 14.063], [9.617, 4.509, 21.692], [3.113, 8.002, 23.278], [3.082, 9.795, 20.109], [0.322, 10.084, 19.858], [9.62, 8.001, 21.693], [9.802, 3.845, 13.848], [3.109, 1.002, 23.275], [6.888, 1.004, 21.889], [4.555, 4.78, 15.928], [0.527, 9.752, 22.173], [5.778, 6.253, 22.177], [4.048, 8.057, 19.679], [1.79, 5.861, 18.409], [9.614, 1.008, 21.69], [1.642, 4.504, 21.888], [9.653, 9.756, 23.641], [9.651, 2.756, 23.643], [0.316, 4.325, 17.686], [9.655, 6.253, 23.648], [8.082, 10.259, 19.212], [2.49, 8.317, 18.158], [6.626, 6.36, 18.158], [9.587, 4.399, 19.479], [6.892, 4.505, 21.887], [5.631, 6.2, 20.044], [0.252, 2.724, 20.025], [5.562, 9.823, 20.012], [4.363, 1.003, 21.693], [7.214, 6.253, 23.706], [4.404, 9.754, 23.65], [1.987, 9.676, 15.826], [6.67, 2.59, 17.417], [8.359, 1.004, 23.274], [7.587, 0.676, 16.627], [4.404, 6.251, 23.646], [8.363, 8.002, 23.277], [1.647, 8.003, 21.887], [3.11, 4.501, 23.277], [7.211, 2.755, 23.704], [6.894, 8.002, 21.889], [5.774, 2.754, 22.176], [7.213, 9.752, 23.703], [9.46, 1.093, 19.536], [2.15, 0.244, 13.38], [5.775, 9.752, 22.178], [8.238, 2.775, 18.937], [5.552, 0.971, 18.005], [0.524, 2.754, 22.174], [3.973, 0.77, 15.023], [8.361, 4.504, 23.276], [1.638, 1.003, 21.886], [1.614, 2.661, 17.428], [0.526, 6.254, 22.177], [5.172, 2.718, 20.065], [2.943, 7.942, 16.059], [4.369, 8.009, 21.696], [4.401, 2.753, 23.645], [5.209, 9.74, 14.381], [0.695, 5.312, 15.377], [9.02, 5.954, 15.36], [2.59, 1.122, 18.364], [5.366, 3.029, 15.99], [6.366, 5.931, 16.109], [2.746, 3.964, 18.667], [0.063, 8.598, 11.572], [2.778, 6.844, 12.483], [10.323, 1.354, 17.574], [4.502, 5.211, 13.954], [8.217, 4.406, 14.681], [4.955, 9.009, 16.216], [8.256, 5.689, 18.9], [3.694, 6.289, 17.067], [1.523, 1.73, 15.604], [9.323, 1.198, 15.678], [9.992, 3.77, 11.117], [5.502, 8.042, 18.368], [9.268, 9.78, 14.759], [1.763, 9.928, 18.807], [7.677, 7.188, 15.622]]}, "structure_after_r2SCAN": {"cell_angstrom": [10.5, 10.5, 29.0], "elements": "O Si O Si O O O Si Si Si Si O O O O O O O Si O O O O O O O O Si Si O O O Si Si Si Si O O O O O Si O Si Si O O Si O O O Si Si Si O O Si O O O O O O O O O O Si Si O O Si O O O O Hf O Hf O Hf O O O O O O O Hf O O O O Hf O Hf Hf Hf Hf Hf O O O O O O O O Hf Hf O O O O O O O O Hf Hf O O Hf O Hf O O Hf O Hf O Hf O O Hf O Hf O Hf Hf O Hf O O Po Po O O O O O Ga Po O O Ga O O O O Po O O O Ga Ga", "tags": "1110001101110111100011001101110100101100111100011110000000010000010000011221121111111212211212212211222212111121112221121222222221121121221211221111111111111111111111", "positions_angstrom": [[7.15, 4.765, 13.283], [2.421, 0.362, 14.919], [6.269, 2.672, 9.606], [8.991, 2.382, 6.397], [5.299, 9.043, 7.296], [9.316, 6.219, 5.311], [0.839, 2.111, 12.562], [7.736, 0.909, 11.747], [4.609, 7.704, 7.879], [0.438, 4.811, 10.457], [5.308, 2.404, 10.902], [1.919, 8.297, 11.833], [9.418, 9.768, 7.658], [10.358, 10.277, 12.063], [6.956, 5.581, 9.725], [2.57, 3.975, 16.028], [4.254, 5.158, 9.673], [3.86, 3.095, 8.184], [1.38, 1.75, 6.756], [6.755, 5.609, 5.303], [8.243, 3.019, 15.954], [4.933, 7.568, 9.485], [10.026, 8.776, 5.31], [5.055, 3.831, 6.044], [5.194, 3.674, 11.863], [8.3, 1.109, 10.234], [8.08, 2.36, 7.751], [5.486, 6.143, 10.1], [9.933, 2.888, 12.474], [7.269, 8.177, 14.173], [10.437, 7.407, 7.508], [8.595, 1.951, 12.658], [5.292, 5.45, 5.977], [2.692, 6.386, 6.328], [2.814, 1.108, 9.503], [8.342, 5.941, 8.936], [5.456, 6.222, 11.734], [9.776, 5.601, 9.621], [0.071, 2.704, 6.669], [8.96, 0.892, 5.692], [1.768, 4.281, 9.633], [1.221, 0.593, 12.124], [1.008, 5.688, 11.706], [8.556, 8.956, 13.459], [9.948, 10.167, 6.16], [8.339, 5.241, 7.496], [8.464, 3.611, 5.478], [7.377, 1.638, 9.001], [7.727, 9.967, 12.462], [9.396, 7.826, 12.696], [3.792, 2.055, 10.462], [4.161, 2.634, 6.662], [5.199, 0.071, 7.811], [8.218, 5.172, 5.877], [0.951, 0.298, 6.158], [2.693, 2.35, 5.99], [10.4, 7.28, 5.878], [2.547, 5.174, 7.421], [3.906, 0.121, 8.789], [10.456, 8.596, 9.795], [8.208, 7.57, 8.777], [5.4, 6.366, 7.344], [3.919, 6.022, 5.294], [6.625, 0.3, 8.518], [1.715, 1.569, 8.319], [1.921, 0.457, 10.666], [4.995, 1.237, 6.685], [9.597, 8.398, 8.508], [3.162, 4.442, 8.749], [3.12, 7.67, 7.222], [1.366, 6.71, 5.476], [5.659, 4.924, 12.768], [5.745, 4.291, 17.929], [2.093, 9.575, 23.614], [2.094, 6.078, 23.618], [7.798, 7.873, 17.156], [4.517, 4.396, 19.572], [2.092, 2.575, 23.614], [6.76, 9.533, 17.928], [0.556, 5.743, 19.804], [4.419, 0.738, 19.534], [1.147, 6.654, 16.666], [3.249, 6.09, 19.754], [1.925, 6.574, 14.348], [6.122, 1.25, 11.74], [4.498, 4.328, 21.605], [3.864, 8.077, 13.982], [9.748, 4.333, 21.603], [3.244, 7.826, 23.19], [3.197, 9.629, 20.033], [0.438, 9.906, 19.762], [9.752, 7.825, 21.605], [9.819, 3.819, 13.783], [3.241, 0.826, 23.187], [7.019, 0.828, 21.801], [4.621, 4.571, 15.89], [0.658, 9.576, 22.085], [5.909, 6.077, 22.089], [4.164, 7.892, 19.602], [1.884, 5.696, 18.355], [9.745, 0.832, 21.602], [1.773, 4.328, 21.8], [9.784, 9.58, 23.553], [9.782, 2.58, 23.554], [0.394, 4.168, 17.601], [9.786, 6.077, 23.56], [8.188, 10.098, 19.072], [2.603, 8.147, 18.08], [6.741, 6.19, 18.053], [9.679, 4.213, 19.417], [7.023, 4.329, 21.799], [5.766, 6.01, 19.944], [0.388, 2.546, 19.897], [5.675, 9.665, 19.905], [4.494, 0.827, 21.604], [7.345, 6.077, 23.617], [4.535, 9.578, 23.562], [2.067, 9.54, 15.794], [6.76, 2.431, 17.353], [8.49, 0.828, 23.186], [7.652, 0.551, 16.512], [4.535, 6.075, 23.558], [8.494, 7.826, 23.188], [1.778, 7.827, 21.798], [3.241, 4.325, 23.188], [7.342, 2.579, 23.615], [7.025, 7.826, 21.8], [5.905, 2.578, 22.088], [7.344, 9.576, 23.615], [9.568, 0.901, 19.464], [2.155, 0.106, 13.342], [5.906, 9.576, 22.089], [8.345, 2.595, 18.87], [5.63, 0.818, 17.908], [0.656, 2.578, 22.085], [4.03, 0.616, 14.919], [8.492, 4.328, 23.188], [1.77, 0.827, 21.798], [1.695, 2.501, 17.397], [0.658, 6.078, 22.089], [5.315, 2.552, 19.958], [2.976, 7.766, 15.989], [4.5, 7.833, 21.607], [4.532, 2.577, 23.557], [5.211, 9.573, 14.285], [0.71, 5.138, 15.374], [9.134, 5.862, 15.279], [2.693, 0.959, 18.292], [5.526, 2.852, 15.862], [6.531, 5.716, 15.983], [2.852, 3.803, 18.598], [0.109, 8.527, 11.549], [2.735, 6.66, 12.45], [10.402, 1.17, 17.493], [4.562, 5.121, 13.945], [8.206, 4.337, 14.663], [5.061, 8.865, 16.118], [8.364, 5.485, 18.764], [3.798, 6.152, 16.942], [1.582, 1.594, 15.556], [9.392, 1.086, 15.632], [10.004, 3.611, 11.04], [5.601, 7.867, 18.277], [9.322, 9.694, 14.693], [1.884, 9.762, 18.725], [7.758, 7.078, 15.527]]}, "run_times": ["melt and quench of 2 cells with the learned potential PET-MAD, 64 runs (166 atoms): 2,006 to 6,921 s each on 4 vCPUs (AMD EPYC, Intel Xeon).", "r²SCAN relaxation, 128 runs (166 atoms): 451 to 1,874 s each on 16 vCPUs (AMD EPYC, Intel Xeon).", "HSE06 single point, 4 runs (166 atoms): 658 to 1,834 s each on 16 vCPUs (AMD EPYC, Intel Xeon)."]}